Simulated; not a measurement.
{"formula": "HfPd5Zn4", "space_group": "P4/mmm", "property": "Bader charges", "method": {"name": "r²SCAN, with Bader's analysis of the density", "program": "our DFT code", "known_error": "In our tests on over 100 crystals, our DFT code's and VASP's mean charges of an element differed by 0.01 e in the median, and by about 0.3 e at most, in perchlorates, where our DFT code's match a calculation with all the electrons."}, "notes": ["Sites are numbered by element in the order of the structure's list, and are given only where an element's atoms differ by 0.05 e or more.", "A Bader charge is not an oxidation state: in a salt it's usually smaller, and in an alloy it also counts how the atoms share the space.", "Our own script averages the atoms' charges, and gives any maximum of the density on a bond between two like atoms of a non-metal or metalloid to those atoms.", "Electrons between the atoms, as in an electride, count as an atom's unless the density has a maximum there.", "The values leave out spin–orbit coupling."], "values": {"mean_charges_e": {"Hf": 1.52, "Pd": -0.67, "Zn": 0.46}, "charges_of_unlike_sites_e": {"Pd1": -0.48, "Pd2": -0.96, "Pd3": -0.48}, "mean_basin_volumes_Å3": {"Hf": 13.9, "Pd": 17.6, "Zn": 11.3}}, "structure": {"cell": {"a": 3.046, "c": 15.85}, "sites": [["Hf", "1a", 0, 0, 0], ["Pd", "1d", 0.5, 0.5, 0.5], ["Pd", "2h", 0.5, 0.5, 0.1186], ["Pd", "2h", 0.5, 0.5, 0.3112], ["Zn", "2g", 0, 0, 0.2158], ["Zn", "2g", 0, 0, 0.4054]], "relaxed_in": "r²SCAN", "starting_structure": "a calculated one from the Alexandria database"}, "ground_state": {"method": "r²SCAN", "program": "our DFT code", "energy_above_hull_meV_per_atom": 39, "magnetic_order": "none"}, "run_times": {"this_property": ["Our DFT code, r²SCAN single point with Bader charges (10 atoms, 576 k-points): 32 s on 4 vCPUs (AMD EPYC)."]}}